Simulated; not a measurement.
{"step": "MoOF4* → MoOF3* + F*", "covered_by": "NH*, 12 in the cell, or 10.7 a nm²", "face": "Mo(110)", "about": "Part of a network of reactions for the thermal atomic layer deposition of Mo on itself. The slab was cut from the crystal at rev-vdW-DF2's lattice (a = 3.149 Å), and is 6.7 Å thick, with its lowest 50% of atoms held. In rev-vdW-DF2's tests of this slab with Cl, CO and an adatom, a finer k-mesh than the energies' moved an energy of adsorption by up to 0.03 eV (1.5%), a wider cell (where the site was the same) by 0.02 eV (0.8%), and more held layers by 0.02 eV (0.9%), where the percentages are of those energies' mean size. ", "method": "Plane-wave PAW DFT in our DFT code. rev-vdW-DF2 made the structures and vibrations, from starts that learned potentials proposed, and r²SCAN+rVV10, optB88-vdW and RPBE are single points on those structures. optB88-vdW is close kin to rev-vdW-DF2, so their agreement shows little. RPBE has no dispersion, so it binds large fragments too weakly, to the slab and to each other. A star marks what is adsorbed. Energies are electronic, with no zero-point energy unless they say so. PET-MAD ran with D3 dispersion. The slab is Mo64, with its lowest 32 atoms held, in a cell of 1.12 nm² by 22.5 Å, with a dipole correction. Its k-mesh is 2×2 shifted for structures and 3×3 for energies, which are extrapolated from a Gaussian smearing of 0.2 eV. Each energy had a search for lower electronic states. rev-vdW-DF2's also tested for a magnet, and the other methods have spin only where it found one. In a bond or a structure the slab's atoms are marked (s) and the layer's (l), and z is from the slab's highest atom under the layer alone. Atoms count as bonded within 1.22 times the sum of their covalent radii plus 0.1 Å, and hollows of different stacking aren't told apart. Wavenumbers are with the slab held still, so by the reduced mass the stretch of a bond to one of its atoms is too low, by up to about half where that atom is much the lighter. The layer is held still too, so the stretch of a heavy atom's bond to one of its light atoms can be several times too low. The layer's copies are spectators, and whatever the equation names is added to them. Every structure has that same count, which stay whole on the slab but are arranged anew, and its energy is taken against the layer alone, as its own search arranged it, which needn't be the lowest way. What is added can squeeze the spectators into the rest of a small cell, which can cost more than on a wide face at this coverage. Only a metal atom that is added, bare or in a complex, may bond to spectators, and not if one of its ligands is their like. Any other bond to one counts as another species, and so as another step. Whether such a layer would form, or last at a process's temperature, isn't tested here. Each reactant and product is at its lowest found, in a cell of its own with the whole layer. But MoOF4* was sought by landing the free molecule, so a lower form may lie behind a barrier. A path may pass through such a form, and the values still count from the given one.", "the_layer_alone_in_rev-vdW-DF2": {"copies_by_their_bonds": {"N to 3 Mo": 8, "N to 4 Mo": 4}}, "search": "The learned potential PET-MAD began 18 scans and 40 guesses with the bonds half made, tried tops in 112 further arrangements of the spectators, and refined the lowest. DFT tried 3 of its lowest paths, and a lower one may exist. Moves between sites, of the spectators too, are taken to be faster than the step.", "known_errors": ["Against 15 barriers of small molecules on Ru, Rh, Ir and NiAl, derived from measurements (three are those of functionals that match molecular beams, one of them RPBE), the mean absolute error was 0.41 eV (46% of the mean size) in rev-vdW-DF2, 0.50 (55%) in r²SCAN+rVV10, 0.35 (39%) in optB88-vdW and 0.16 (18%) in RPBE. On average rev-vdW-DF2 put the 7 from the gas 0.56 eV (77%) too low, the 5 splittings on the surface 0.29 eV (31%) too low and the 3 recombinations 0.28 eV (22%) too high. In rev-vdW-DF2, 29 differences between them of over 0.2 eV (0.87 on average) were 58% off, and 86% had the right sign. So rev-vdW-DF2 missed our pass mark (0.2 eV and 25%, with differences under 50% off and 85% right in sign). RPBE met it. Trends between faces are barely tested. No measured case had a halogen, a precursor or a large ligand, or was on Mo or a silicide.", "In all 26 whole reactions that were checked against tabulated enthalpies (of metal halides, carbonyls and RuO₄), all four methods put the way from the gaseous precursor to the film too far uphill, by a mean 1.6 to 1.9 eV a molecule (47% to 57% of the mean size). Their spread doesn't show this error, and how it's shared among the steps is unknown.", "That check is of clean faces. Among spectators only two values were checked, water's binding among O on Ru and CO's barrier to burning among O on Rh (with 0.44 of a layer, against the measured 0.5), and the mean absolute error was 0.18 eV (20% of the mean size) in rev-vdW-DF2, 0.33 (37%) in r²SCAN+rVV10, 0.18 (21%) in optB88-vdW and 0.27 (30%) in RPBE. These are too few for a pass.", "A lower arrangement may exist. A fragment that is no step's reactant has seldom had such a start.", "Of 161 random states and tops on covered faces, a search twice as long from another seed found one lower by over 0.1 eV for 29 (18%), by 1.12 eV at most, and only a higher one for 25. It found one for 1 of the 2 that had none.", "In 14 random cases with no spin in the narrower cells, VASP's r²SCAN+rVV10 gave the saddles' heights over their two ends within 0.008 eV of this program's on average (1.0% of their mean size), and 0.04 eV at worst."], "outcome": "The top is a saddle that was converged on DFT's forces, with a negative curvature along its mode. DFT relaxations from its two sides gave the structures before and after it. Those could stop at 0.05 eV/Å, so either may be a shelf and no true minimum.", "top_above_the_reactants_eV": {"covered": {"rev-vdW-DF2": 0.68, "r²SCAN+rVV10": 0.64, "optB88-vdW": 0.66, "RPBE": 0.7, "range": "0.06 eV, 9% of their mean size (0.04 eV without RPBE)"}, "clean": {"rev-vdW-DF2": 0.18, "r²SCAN+rVV10": 0.09, "optB88-vdW": 0.17, "RPBE": 0.37}}, "top_above_the_free_molecule_eV": {"covered": {"rev-vdW-DF2": -1.86, "r²SCAN+rVV10": -2.33, "optB88-vdW": -1.95, "RPBE": 0.0, "range": "2.33 eV, 152% of their mean size (0.47 eV without RPBE)", "signs": "too near zero to tell"}, "clean": {"rev-vdW-DF2": -3.43, "r²SCAN+rVV10": -4.1, "optB88-vdW": -3.53, "RPBE": -1.64}}, "rise_of_the_top_from_the_clean_face_eV": {"rev-vdW-DF2": 1.57, "r²SCAN+rVV10": 1.77, "optB88-vdW": 1.58, "RPBE": 1.64, "range": "0.20 eV, 12% of their mean size (0.20 eV without RPBE)", "signs": "agree"}, "entrance": "PET-MAD pressed the molecule through the layer onto the slab and lifted it off in several ways, and DFT relaxed only the highest point of the lowest one or two, with the height of its centre held and springs that keep its bonds from stretching far, which can raise it. A point whose layer then moved by over 0.8 Å is passed over, so the easiest way in may be lower. It lay 4.4 Å from the slab, and at -0.51 eV against the free molecule in rev-vdW-DF2. So no clear barrier over the gas was seen, but the potential may hide one further in.", "rates": {"about": "By transition-state theory, at kT/h over the highest in free energy of the top and the two sides, with no tunnelling, diffusion or count of equivalent paths. Where two fragments meet, a constant is per site, and is to be multiplied by both coverages. The adsorbate's atoms vibrate harmonically on a rigid slab, with imaginary modes and those under 50 cm⁻¹ raised to that, which understates the entropy of what is loosely bound. They leave out the layer's own vibrations and the entropy of its arrangements. The products apart have no energy here, so no rise to them is counted.", "°C": [200, 300, 400], "forward": {"rev-vdW-DF2_zero_point_change_to_the_top_eV": -0.01, "rev-vdW-DF2_prefactor_over_the_top_at_300_°C_per_s": "4.2e+12", "log10_rate_constant_per_s": {"rev-vdW-DF2": [5.5, 6.7, 7.6], "r²SCAN+rVV10": [5.9, 7.1, 8.0], "optB88-vdW": [5.7, 6.9, 7.8], "RPBE": [5.3, 6.6, 7.5], "range": [0.6, 0.5, 0.5], "range_without_RPBE": [0.4, 0.4, 0.4]}}, "from_the_gas": {"about": "Of an ideal gas that is trapped at every collision, and then either leaves or takes this step, on 15 sites a nm². It assumes a free way to where the path begins, which may be a ready hole in the layer, so the real chance may be orders of magnitude lower.", "collisions_per_site_and_s_at_10_Pa": [5900.0, 5400.0, 4900.0], "log10_chance_per_collision_if_the_way_in_is_free": {"rev-vdW-DF2": [0.0, 0.0, 0.0], "r²SCAN+rVV10": [0.0, 0.0, 0.0], "optB88-vdW": [0.0, 0.0, 0.0], "RPBE": [-5.7, -5.6, -5.4], "range": [5.7, 5.6, 5.4], "range_without_RPBE": [0.0, 0.0, 0.0]}}}, "in_rev-vdW-DF2": {"apart": {"MoOF4*": "Mo to 3 Mo; F to 1 Mo; O to 3 Mo"}, "along_the_path": {"before": {"eV_against_the_top_on_the_structures_mesh": -0.2, "parting_Mo1–F4_Å": 2.23, "bonded": "Mo to 3 Mo; F to 2 Mo; O to 3 Mo"}, "top": {"eV_against_the_top_on_the_structures_mesh": 0.0, "parting_Mo1–F4_Å": 2.88, "bonded": "Mo to 3 Mo; F to 2 Mo; O to 3 Mo"}, "after": {"eV_against_the_top_on_the_structures_mesh": -0.14, "parting_Mo1–F4_Å": 3.48, "bonded": "Mo to 3 Mo; F to 4 Mo; O to 3 Mo"}}, "at_the_top": {"bonds_to_the_slab_Å": {"Mo1–Mo(s)": [2.66, 2.84, 2.94], "F4–Mo(s)": [2.14, 2.2], "O6–Mo(s)": [2.07, 2.09, 2.17]}, "own_bonds_Å": {"Mo1–F2": 1.92, "Mo1–F3": 1.92, "Mo1–F5": 1.91, "Mo1–O6": 2.09}, "bader_charge_e": -2.02, "bader_charges_e": {"Mo1": 1.71, "F2": -0.65, "F3": -0.64, "F4": -0.71, "F5": -0.64, "O6": -1.08}, "work_function_eV": {"the_layer_alone": 2.9, "with_it": 4.17}, "wavenumbers_cm-1": "90i 80 96 105 154 159 187 206 240 287 296 368 445 462 507 532 563 572", "to_the_nearest_spectators_Å": ["F2–H(l) 1.88", "F5–H(l) 2.03", "F2–H(l) 2.35"], "structure_Å": "Mo1 0.00 0.00 2.22; F2 -1.63 -0.54 3.09; F3 -0.22 1.59 3.28; F4 1.72 2.18 1.48; F5 1.67 -0.37 3.08; O6 0.09 -1.88 1.31; Mo(s) -1.22 -1.10 -0.09; Mo(s) 0.23 1.47 0.02; Mo(s) 1.44 -1.11 -0.08; Mo(s) 3.07 1.49 -0.03; Mo(s) -0.07 -3.62 0.03; H(l) -2.48 -1.95 2.18; H(l) 2.70 -1.90 2.22; H(l) -3.68 0.31 2.30"}}, "doubts": ["Some of these results are doubtful; see the notes after them."], "notes_on_the_results": {"doubts": ["On PET-MAD 55 of 112 starts of MoOF4* on the clean face broke up, so it may split as it lands. Its state is only the lowest that stayed whole."]}, "run_times": ["a search for a fragment's layers with the learned potential PET-MAD (100 atoms): 1,037 s on 16 vCPUs (AMD EPYC).", "anneals by molecular dynamics, and relaxations with a learned potential, and not DFT (88 atoms): 86 s on one shared H100.", "relaxations with a learned potential, and not DFT (88 atoms): 1 s on one shared H100.", "rev-vdW-DF2 relaxation of a slab in our DFT code, 5 runs (88 atoms): 40 to 65 s each on 16 vCPUs (AMD EPYC).", "rev-vdW-DF2 single point on a slab in our DFT code, with a search for lower electronic states, 3 runs (88 to 94 atoms): 32 to 378 s each on 16 vCPUs (AMD EPYC).", "a search for a fragment's poses with the learned potential PET-MAD (70 atoms): 1,180 s on 16 vCPUs (AMD EPYC).", "a search for a step's saddles with the learned potential PET-MAD, 2 runs (70 to 94 atoms): 605 to 1,738 s each on 16 vCPUs (AMD EPYC, Intel Xeon).", "a search for a fragment's poses among spectators with the learned potential PET-MAD (94 atoms): 957 s on 16 vCPUs (AMD EPYC).", "rev-vdW-DF2 search for a saddle and its ends in our DFT code, with the learned potential PET-MAD choosing the steps (94 atoms): 785 s on 16 vCPUs (AMD EPYC).", "r²SCAN+rVV10 single point on a slab in our DFT code, with a search for lower electronic states, 2 runs (88 to 94 atoms): 137 to 266 s each on 16 vCPUs (AMD EPYC).", "optB88-vdW single point on a slab in our DFT code, with a search for lower electronic states, 2 runs (88 to 94 atoms): 36 to 79 s each on 16 vCPUs (AMD EPYC, Intel Xeon).", "RPBE single point on a slab in our DFT code, with a search for lower electronic states, 2 runs (88 to 94 atoms): 51 to 99 s each on 16 vCPUs (AMD EPYC, Intel Xeon).", "rev-vdW-DF2 force constants of an adsorbate by finite differences in our DFT code (94 atoms): 778 s on 16 vCPUs (Intel Xeon)."]}